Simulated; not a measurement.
{"formula": "La3YNi2", "space_group": "C2/m", "property": "Bader charges", "method": {"name": "r²SCAN, with Bader's analysis of the density", "program": "our DFT code", "known_error": "In our tests on over 100 crystals, our DFT code's and VASP's mean charges of an element differed by 0.01 e in the median, and by about 0.3 e at most, in perchlorates, where our DFT code's match a calculation with all the electrons."}, "notes": ["Sites are numbered by element in the order of the structure's list, and are given only where an element's atoms differ by 0.05 e or more.", "A Bader charge is not an oxidation state: in a salt it's usually smaller, and in an alloy it also counts how the atoms share the space.", "Our own script averages the atoms' charges, and gives any maximum of the density on a bond between two like atoms of a non-metal or metalloid to those atoms.", "Electrons between the atoms, as in an electride, count as an atom's unless the density has a maximum there."], "caution": "The crystal's structure or ground state is in some doubt; see the notes after the results.", "values": {"mean_charges_e": {"La": 0.61, "Y": 1.05, "Ni": -1.43}, "charges_of_unlike_sites_e": {"La1": 0.56, "La2": 0.49, "La3": 0.77, "Ni1": -1.34, "Ni2": -1.53}, "mean_basin_volumes_Å3": {"La": 32.4, "Y": 23.9, "Ni": 22.9}}, "structure": {"cell": {"a": 16.721, "b": 4.059, "c": 12.078, "beta": 125.42}, "sites": [["La", "4i", 0.0863, 0, 0.4561], ["La", "4i", 0.092, 0, 0.94], ["La", "4i", 0.3451, 0, 0.7433], ["Y", "4i", 0.3385, 0, 0.2441], ["Ni", "4i", 0.2661, 0, 0.4375], ["Ni", "4i", 0.2669, 0, 0.9488]], "relaxed_in": "r²SCAN", "starting_structure": "a calculated one from the Alexandria database"}, "ground_state": {"method": "r²SCAN", "program": "our DFT code", "energy_above_hull_meV_per_atom": 25, "magnetic_order": "ferromagnetic", "kind_of_order_is_decided_in_this_method": false}, "notes_on_the_results": {"notes": ["The remaining notes are on the crystal's structure and ground state.", "The magnetic order is undecided, since the lowest states are too close to rank with confidence. DFT often gives a metal weak moments that the real one lacks, so this one's may not be real."]}, "run_times": {"this_property": ["Our DFT code, r²SCAN single point with Bader charges (12 atoms, 288 k-points, spin-polarised): 2.3 min on 16 vCPUs (AMD EPYC)."]}}